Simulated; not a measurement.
{"formula": "Y3Ni2Ge4", "space_group": "C2/m", "property": "electric field gradients and quadrupole couplings", "method": {"name": "r²SCAN", "program": "our DFT code", "known_error": "In our tests on 74 crystals, 83 quadrupole couplings of various elements lay typically 10% from the measured ones, and within 25% four times in five, though small ones can be far off."}, "notes": ["The gradients are for atoms at rest. Vzz is the tensor's principal value of largest size. A coupling is the size of eQVzz/h, for the isotope's tabulated quadrupole moment Q (Stone, IAEA, INDC(NDS)-0833, 2021). A site's number counts its element's sites in the structure's order.", "The gradient at Ni is less sure than the known error says. In our repeats of gradients over 0.3 × 10²¹ V/m² that passed our other checks, our DFT code's and VASP's sizes differed by over a quarter at 17 of 48 sites of Ni and 12 of 44 of Ir, against 4% of all others."], "caution": "Some of these results are doubtful; see the notes after them.", "values": {"sites": {"Y1": {"Vzz_1e21_V_per_m2": 4.26, "asymmetry": 0.52}, "Y2": {"Vzz_1e21_V_per_m2": -2.55, "asymmetry": 0.19}, "Ni": {"Vzz_1e21_V_per_m2": -2.0, "asymmetry": 0.73, "isotope": "61Ni", "quadrupole_coupling_size_MHz": 7.84, "highest_NQR_line_MHz": 4.25}, "Ge1": {"Vzz_1e21_V_per_m2": -9.15, "asymmetry": 0.83, "Vzz_axis": "along b", "isotope": "73Ge", "quadrupole_coupling_size_MHz": 43.4, "highest_NQR_line_MHz": 6.81}, "Ge2": {"Vzz_1e21_V_per_m2": 9.84, "asymmetry": 0.32, "Vzz_axis": "along b", "isotope": "73Ge", "quadrupole_coupling_size_MHz": 46.6, "highest_NQR_line_MHz": 7.71}}}, "structure": {"cell": {"a": 10.721, "b": 4.094, "c": 8.101, "beta": 101.28}, "sites": [["Y", "2a", 0, 0, 0], ["Y", "4i", 0.339, 0, 0.3402], ["Ni", "4i", 0.3937, 0, 0.719], ["Ge", "4i", 0.061, 0, 0.3805], ["Ge", "4i", 0.2813, 0, 0.9275]], "relaxed_in": "r²SCAN", "starting_structure": "a calculated one from the Alexandria database"}, "ground_state": {"method": "r²SCAN", "program": "our DFT code", "energy_above_hull_meV_per_atom": 0, "magnetic_order": "none"}, "notes_on_the_results": {"notes": ["By Löwdin's projections, Ge1's p orbital along the axis of Vzz holds 1.16 electrons, and the two across it 1.06 each on average; Ge2's p orbital along the axis of Vzz holds 0.88 electrons, and the two across it 1.11 each on average. These counts move charge from anions to cations, so they compare only between sites with like neighbours, and to about 0.03 electron. In our tests such counts followed large changes of a gradient, but not always those of about 10%.", "At Y1, Y2 and Ni, a coarser mesh of k-points may change the gradient by up to a quarter, or by 0.04 × 10²¹ V/m² where it is small.", "Where the asymmetry is near 1, Vzz's sign and axis say little."]}, "run_times": {"this_property": ["Our DFT code, r²SCAN single point with electric field gradients, 2 runs (9 atoms): 27 s (1,296 k-points) and 51 s (2,400 k-points) on 16 vCPUs (AMD EPYC).", "Our DFT code, r²SCAN single point (9 atoms, 576 k-points): 20 s on 16 vCPUs (AMD EPYC).", "Together these used 26 vCPU-minutes."]}}